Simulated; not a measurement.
{"property": "adsorption energy", "adsorbate": "Cl", "adsorbate_name": "chlorine atom", "adsorbate_formula": "Cl", "surface": "bare Ag(111)", "series": ["Adsorption of single atoms on bare Ag(111), changing the element", "Adsorption of Cl on the close-packed faces of bare metals, changing the metal"], "definition": "The energy of the slab with one adsorbate, less those of the relaxed clean slab and the free adsorbate, so that a negative one means binding. It has no zero-point, thermal or spin–orbit term.", "method": "Plane-wave PAW DFT, with a dipole correction and Gaussian smearing of 0.2 eV, extrapolated to none. r²SCAN+rVV10 relaxed the slabs at a cutoff of 570 eV with a shifted 2×2 mesh, and their energies are single points with a shifted 4×4 mesh. rev-vdW-DF2, vdW-DF2 and RPBE each relaxed the lowest structure and its references again, with no search of its own (so a looser form may be lower in it) and with the slab scaled to its own lattice, at 510 eV (570 for vdW-DF2). The free adsorbate is in a box, at Γ with 0.01 eV of smearing. The DFT code's cutoffs are the middle of a smooth edge, and its single points have its search for lower electronic states. The slab's runs have no spin, and that with the adsorbate was tested for a magnetic state.", "slab": "The slab was cut from the bulk crystal, with 4 atomic layers. The lowest 2 are held at the bulk's places. Its cell has 64 Ag, and one adsorbate on one side, which is 0.87 per nm².", "search": "The learned potential PET-MAD with D3 and another learned potential proposed poses from 128 starts and 8 further moves. DFT took a few steps in 4 trials, and went on to relax 3. The search didn't look for reactions with the surface or for sites beneath it, which may lie lower. Starts were put in contact, so a barrier may lie between the gas and a structure here.", "known_errors": "Against 21 measured energies of atoms, CH₃, CO and NO on late transition metals, most at a higher coverage than ours, r²SCAN+rVV10 failed our check. It missed them by 0.55 eV on average (23% of their mean), always binding too strongly, and changes between like cases by 0.14 eV (38%). The other methods' errors in the energies were 20% in rev-vdW-DF2, 8% in vdW-DF2 and 8% in RPBE. For CO and NO alone r²SCAN+rVV10's error was 51%, and it put CO on another site on 4 of 5 metals where it is measured on top. None of those adsorbates had Cl. Against the RPA on its own structures, on Cu, Ru, Mo and TiN, r²SCAN+rVV10 bound molecules more strongly by 0.42 eV on average (44%, in 38 cases), and atoms and radicals by 0.45 eV (12%, in 17). rev-vdW-DF2 did so by 21% and 13%. In 70 random cases, two searches that were at least as thorough as this one differed by over 0.05 eV in five (by up to 1.2 eV, or about 50%), and in a sixth only one of them found a minimum with the molecule whole. So a lower structure is missed in a few per cent or more. In 25 cases, 1.3 to 2 times the area moved the energy by 0.02 eV on average (1%), and 0.19 at most. On ten metallic faces two more held layers moved CO's and O's energies by 0.06 eV on average (2%), and by 0.13 at most.", "adsorption_energy_eV": {"r²SCAN+rVV10": -3.35, "rev-vdW-DF2": -3.13, "vdW-DF2": -2.82, "RPBE": -2.73}, "the_same_from_half_of_Cl2_eV": {"r²SCAN+rVV10": -2.04, "rev-vdW-DF2": -1.71, "vdW-DF2": -1.68, "RPBE": -1.44}, "in_r²SCAN+rVV10": {"geometry": {"about": "A bond here is a distance within 0.4 Å of the sum of two covalent radii, or 0.3 Å with H.", "binding": "It is bonded to 3 Ag of the surface, in a hollow with no atom of the next layer beneath it.", "bonds_to_the_surface": {"adsorbate Cl to surface Ag": {"ang": [2.63, 2.63, 2.64], "bond_index_ICOBI": [0.14, 0.14, 0.14]}}, "height_of_its_lowest_Cl_over_the_outermost_Ag_ang": 2.0, "largest_move_in_the_slab_but_for_H_ang": {"Ag": 0.09}, "shortest_distance_to_its_periodic_images_ang": 11.53}, "parts_of_the_energy_eV": {"straining_the_slab": 0.06, "joining_the_two_in_those_shapes": -3.41}, "rVV10's_term_within_the_whole_eV": -0.17, "bader_charges_e": {"net_on_the_adsorbate's_atoms": -0.56, "at_its_closest_bonds_before_and_after": {"surface Ag": [-0.02, 0.12]}}, "work_function_clean_and_covered_eV": [4.51, 4.81], "d_band_centre_of_the_clean_site_from_the_fermi_level_eV": {"Ag": -4.39}, "moments_muB": {"free_adsorbate": 1.0, "clean_slab": 0.0, "slab_with_the_adsorbate": 0.0, "of_which_on_the_adsorbate_by_hirshfeld": 0.0}, "vibrations": {"about": "Harmonic and unscaled. The slab is fixed but for atoms bonded to the adsorbate (unless 6.5 or more times as heavy as their partner), so some modes are partly the slab's. The zero-point change is with all of it fixed. The adsorbed list has only modes with over 12% of their kinetic energy on the adsorbate. Modes against the surface are rough, and those under 100 cm⁻¹ aren't listed.", "adsorbed_per_cm": [223], "change_of_zero_point_energy_on_adsorption_eV": 0.02}, "other_relaxed_structures": [{"binding": "It is bonded to 3 Ag of the surface, in a hollow with an atom of the next layer beneath it.", "closest_bonds": ["adsorbate Cl to surface Ag, 2.63 Å", "adsorbate Cl to surface Ag, 2.63 Å"], "energy_from_the_same_zero_eV": -3.34}], "structure": {"about": "In Å, from the slab's nearest atom, with z along the outward normal.", "cell_ang": [[11.53, 0.0, 0.0], [-5.765, 9.985, 0.0], [0.0, 0.0, 24.0]], "adsorbate": ["Cl 0.02 1.73 1.98"], "nearest_atoms_of_the_slab": ["Ag 0.00 0.00 0.00", "Ag 1.50 2.61 0.00", "Ag -1.50 2.60 0.00", "Ag 2.92 0.05 -0.05", "Ag -2.90 0.05 -0.04", "Ag 0.00 5.10 -0.04", "Ag 1.44 0.90 -2.35", "Ag -1.42 0.90 -2.35", "Ag 0.01 3.39 -2.35", "Ag 1.46 -2.44 -0.03"]}}, "as_the_other_functionals_relaxed_it": {"rev-vdW-DF2": {"lattice_longer_by_percent": 0.8, "bond_from_its_Cl_to_Ag_ang": 2.64}, "vdW-DF2": {"lattice_longer_by_percent": 6.2, "bond_from_its_Cl_to_Ag_ang": 2.73}, "RPBE": {"lattice_longer_by_percent": 3.3, "bond_from_its_Cl_to_Ag_ang": 2.7}}, "orbital_levels_from_the_vacuum_eV": {"about": "An empty level within 1.2 eV of the vacuum is left out.", "r²SCAN+rVV10": {"free_adsorbate": {"highest_filled": -8.41, "lowest_empty": -7.13}}}, "runs_below": "They are those on the slab with its adsorbate, and any that ran out of memory. The references' had like inputs, and are left out with their warnings. The first steps were stopped after six on purpose, which the DFT code can call a failure.", "run_times": ["relaxations with a learned potential, and not DFT (65 atoms): 4 s on one shared H100.", "search for poses with the learned potential PET-MAD-S 1.6.0 and D3 (65 atoms): 328 s on 16 vCPUs (AMD EPYC).", "r²SCAN+rVV10 first steps from several poses in the DFT code (65 atoms): 698 s on 8 vCPUs (AMD EPYC).", "r²SCAN+rVV10 relaxation (65 atoms): 155 s on 8 vCPUs (AMD EPYC).", "r²SCAN+rVV10 forces at displaced structures, for vibrations, in the DFT code (65 atoms): 1,703 s on 8 vCPUs (AMD EPYC).", "r²SCAN+rVV10 single point (65 atoms): 1,259 s on 32 vCPUs (Intel Xeon).", "r²SCAN+rVV10 single point (65 atoms): 216 s on 16 vCPUs (AMD EPYC).", "rev-vdW-DF2 relaxation (65 atoms): 90 s on 8 vCPUs (AMD EPYC).", "rev-vdW-DF2 single point (65 atoms): 76 s on 16 vCPUs (Intel Xeon).", "vdW-DF2 relaxation (65 atoms): 167 s on 8 vCPUs (AMD EPYC).", "vdW-DF2 single point (65 atoms): 69 s on 16 vCPUs (AMD EPYC).", "RPBE relaxation (65 atoms): 99 s on 8 vCPUs (AMD EPYC).", "RPBE single point (65 atoms): 54 s on 16 vCPUs (AMD EPYC)."]}